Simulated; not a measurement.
{"material": "amorphous Ga₆₅Al₂₉Sn₆ oxide", "family": "amorphous oxide semiconductors", "design": {"base": "Ga", "second": "Al", "second_percent": 29, "third": "Sn", "third_percent": 6, "fourth": null, "fourth_percent": 0}, "nominal_atomic_percent": {"Al": 11.46, "Ga": 25.69, "O": 60.47, "Sn": 2.37}, "method": "One cell of this glass, which learned potentials quenched from the melt and DFT then relaxed. One cell's values scatter about the glass's. Springs kept the hot anions from pairing. So fast a quench leaves more disorder than a real glass has, and the composition may really crystallise or unmix. VASP then calculated the cells in r²SCAN+rVV10 at one k-point, without spin. A cell counts as relaxed if no force is over 0.15 eV/Å. A learned potential proposes how the ions follow a strain or a field, and directions in which it slides are pinned. That can leave one cell's modulus a fifth too high. The moduli are Voigt's averages, an upper bound. Neighbours are counted within 1.32 times the cation's usual distance to its three nearest anions, and their means are over the cations. The mean bond length averages each kind of bond's median. The formation energy is from the elements' crystals and molecules, whose runs had their own cutoff and k-meshes, with no correction. The electrons' responses are plain r²SCAN's. The spectrum is of independent electrons on a finer mesh, with the empty bands raised by HSE06's shift. Tauc's line is fitted where α is 30,000 to 200,000 per cm, and no gap is given where it ends well below the cells' lowest transitions. The index is at 633 nm, from ε∞ in a finite field, with that spectrum's dispersion.", "check_against_measurements": {"summary": "Against measurements on dense films and bulk glasses of oxides and oxynitrides, this method's mean error, and its root-mean-square error in a change, were: density 1% low and 5% (45 cases); Young's modulus 18% low and 21% (29 cases); index 1% high and 3% (34 cases); dielectric constant κ 3% low and 37% (76 cases); Tauc gap 13% low and 23% (31 cases, and 1 with no value). Over amorphous materials of all sorts, they were 1% high and 2% for 50 bond lengths, and 1% high and 13% for 53 coordination numbers. No formation energy or thermal conductivity was compared.", "properties": {"density": {"bar": "met", "least_change_taken_as_resolved": "12%"}, "Young's modulus": {"bar": "missed, with an error in a change of 21% (23% among films), against a bar of 11% and 64% for predicting no change", "least_change_taken_as_resolved": "26%"}, "refractive index": {"bar": "missed, with an error in a change of 4.1% among films, against a bar of 3.5% and 19% for predicting no change", "least_change_taken_as_resolved": "7%"}, "dielectric constant κ": {"bar": "missed, with an error in a change of 37% (45% among films), against a bar of 15% and 90% for predicting no change", "least_change_taken_as_resolved": "57%"}, "mean bond length": {"bar": "missed, with an error in a change of 2.7% among films, against a bar of 2% and 22% for predicting no change", "least_change_taken_as_resolved": "4%"}, "mean coordination number": {"bar": "missed, with an error in a change of 13% (15% among films), against a bar of 10% and 69% for predicting no change", "least_change_taken_as_resolved": "17%"}}}, "atoms_in_the_cell": {"Al": 12, "Ga": 26, "O": 61, "Sn": 2}, "density_g_per_cm3": 4.875, "youngs_modulus_gpa": 102.529, "mean_coordination": 4.8, "mean_bond_length_angstrom": 1.885, "formation_energy_ev_per_atom": -2.337, "bulk_modulus_gpa": 97.393, "shear_modulus_gpa": 38.704, "failures": [], "structure_from_the_learned_potential": {"cubic_cell_side_angstrom": 10.505, "positions_angstrom": {"Al": [[9.06, 7.366, 9.241], [7.227, 0.103, 9.984], [3.803, 0.767, 3.398], [0.18, 4.115, 3.82], [9.01, 2.436, 0.374], [4.419, 1.402, 0.268], [7.545, 2.212, 7.945], [10.161, 2.35, 6.481], [7.276, 8.459, 3.646], [2.337, 9.017, 2.725], [8.037, 7.605, 6.374], [5.79, 2.738, 4.912]], "Ga": [[5.659, 5.738, 4.11], [5.138, 4.721, 7.292], [10.207, 9.704, 7.443], [8.005, 8.075, 1.067], [10.025, 5.541, 6.512], [3.107, 3.567, 9.32], [5.011, 0.032, 7.588], [2.166, 2.779, 1.591], [10.11, 8.625, 4.091], [5.824, 7.532, 9.005], [4.735, 8.268, 1.632], [2.361, 6.278, 8.016], [2.274, 9.859, 5.723], [10.406, 4.04, 8.783], [6.173, 4.192, 9.911], [3.323, 9.107, 9.323], [7.555, 3.764, 2.447], [1.049, 1.188, 9.355], [2.954, 2.163, 6.252], [7.151, 0.931, 2.236], [5.185, 8.15, 6.152], [1.191, 7.775, 0.337], [0.454, 1.132, 4.0], [2.462, 5.779, 2.221], [9.699, 5.349, 1.113], [10.142, 10.092, 1.157]], "O": [[10.207, 10.225, 3.063], [3.853, 0.317, 9.473], [8.234, 10.032, 0.978], [2.913, 4.367, 1.239], [10.032, 8.46, 10.326], [1.47, 9.431, 1.203], [2.288, 2.202, 10.294], [4.165, 1.954, 4.724], [1.151, 10.089, 8.512], [9.011, 3.279, 7.566], [3.88, 6.067, 3.73], [0.96, 2.66, 2.999], [9.124, 8.224, 7.676], [4.094, 9.615, 2.747], [6.461, 3.656, 8.16], [1.823, 4.822, 8.955], [3.011, 7.519, 1.764], [6.426, 2.451, 3.313], [6.818, 1.984, 6.141], [6.024, 9.865, 6.108], [5.604, 4.416, 5.46], [7.017, 10.277, 3.638], [7.519, 3.791, 0.533], [8.193, 1.605, 9.587], [3.41, 8.39, 5.465], [2.216, 0.062, 3.905], [1.196, 6.496, 6.554], [1.341, 7.949, 3.793], [7.359, 8.473, 9.682], [4.717, 8.326, 10.347], [8.846, 6.367, 5.502], [3.368, 0.419, 6.782], [10.112, 3.823, 0.08], [6.441, 8.035, 2.096], [3.804, 6.093, 6.812], [0.5, 9.406, 5.782], [6.418, 0.682, 8.466], [4.548, 8.683, 7.926], [3.7, 3.329, 7.465], [10.498, 3.993, 5.583], [0.772, 2.486, 8.066], [6.54, 7.215, 7.241], [8.432, 8.909, 5.168], [5.286, 5.694, 9.14], [4.699, 3.062, 10.158], [6.215, 7.443, 4.709], [8.561, 2.074, 2.034], [1.487, 5.284, 3.774], [0.797, 6.248, 1.229], [9.048, 0.63, 7.146], [6.57, 5.248, 2.699], [9.363, 1.655, 4.88], [3.611, 1.601, 1.889], [1.266, 1.687, 5.691], [2.198, 7.649, 9.267], [9.798, 5.807, 8.392], [8.502, 6.444, 0.228], [10.436, 1.189, 0.324], [9.343, 4.572, 2.754], [6.006, 0.696, 0.746], [8.824, 7.944, 2.837]], "Sn": [[7.806, 0.37, 5.469], [2.471, 6.611, 5.02]]}}, "structure_relaxed_by_dft": {"cubic_cell_side_angstrom": 10.45, "positions_angstrom": {"Al": [[9.057, 7.29, 9.172], [7.179, 0.08, 9.918], [3.792, 0.785, 3.403], [0.165, 4.096, 3.797], [9.027, 2.412, 0.38], [4.398, 1.414, 0.265], [7.517, 2.221, 7.931], [10.111, 2.278, 6.451], [7.22, 8.382, 3.626], [2.308, 9.003, 2.699], [7.947, 7.525, 6.335], [5.744, 2.718, 4.907]], "Ga": [[5.622, 5.694, 4.048], [5.128, 4.713, 7.266], [10.172, 9.619, 7.421], [7.939, 8.06, 1.037], [9.932, 5.439, 6.483], [3.194, 3.77, 9.539], [4.975, 0.053, 7.575], [2.108, 2.727, 1.561], [10.033, 8.547, 4.066], [5.738, 7.529, 8.982], [4.682, 8.235, 1.616], [2.351, 6.252, 7.925], [2.233, 9.888, 5.687], [10.448, 4.005, 8.752], [6.235, 4.231, 9.9], [3.201, 9.108, 9.232], [7.528, 3.703, 2.464], [1.159, 1.186, 9.283], [2.897, 2.215, 6.335], [7.135, 0.878, 2.212], [5.099, 8.071, 6.137], [1.211, 7.705, 0.347], [0.417, 1.114, 3.948], [2.422, 5.744, 2.171], [9.553, 5.294, 1.081], [10.114, 10.03, 1.107]], "O": [[10.154, 10.131, 3.015], [3.852, 0.347, 9.393], [8.207, 10.0, 0.987], [2.857, 4.343, 1.116], [9.976, 8.408, 10.265], [1.506, 9.419, 1.14], [2.381, 2.203, 10.224], [4.119, 1.958, 4.74], [1.223, 9.998, 8.466], [9.015, 3.263, 7.549], [3.854, 6.064, 3.651], [0.92, 2.656, 2.971], [9.042, 8.164, 7.634], [4.069, 9.566, 2.758], [6.5, 3.708, 8.138], [1.826, 4.828, 8.921], [2.941, 7.481, 1.706], [6.388, 2.395, 3.312], [6.794, 1.988, 6.134], [5.995, 9.788, 6.105], [5.592, 4.404, 5.424], [6.964, 10.188, 3.629], [7.635, 3.83, 0.535], [8.179, 1.585, 9.56], [3.354, 8.39, 5.404], [2.179, 0.084, 3.842], [1.167, 6.414, 6.479], [1.319, 7.897, 3.721], [7.25, 8.546, 9.637], [4.605, 8.315, 10.284], [8.752, 6.276, 5.472], [3.341, 0.455, 6.772], [10.165, 3.776, 0.111], [6.384, 7.964, 2.082], [3.813, 6.12, 6.724], [0.483, 9.319, 5.747], [6.397, 0.727, 8.419], [4.476, 8.644, 7.877], [3.706, 3.384, 7.514], [0.017, 3.913, 5.546], [0.844, 2.451, 7.973], [6.481, 7.125, 7.245], [8.377, 8.829, 5.143], [5.192, 5.672, 9.165], [4.8, 3.075, 10.195], [6.187, 7.372, 4.709], [8.552, 2.04, 2.033], [1.489, 5.232, 3.736], [0.726, 6.191, 1.225], [9.045, 0.631, 7.119], [6.461, 5.161, 2.596], [9.278, 1.618, 4.845], [3.596, 1.614, 1.894], [1.254, 1.597, 5.664], [2.142, 7.59, 9.184], [9.772, 5.766, 8.369], [8.38, 6.423, 0.167], [0.015, 1.198, 0.31], [9.261, 4.568, 2.774], [5.962, 0.659, 0.741], [8.758, 7.851, 2.809]], "Sn": [[7.74, 0.345, 5.46], [2.442, 6.607, 4.953]]}}, "run_times": ["melt and quench on the learned potential PET-MAD-S 1.6 (with VASP's single points, to correct its pressure), 6 runs (96 to 101 atoms): 2,041 to 4,672 s each on 16 vCPUs (AMD EPYC, Intel Xeon).", "r²SCAN+rVV10 relaxation in VASP, 6 runs (96 to 101 atoms): 486 to 1,425 s each on 16 vCPUs (AMD EPYC, Intel Xeon).", "r²SCAN response to a field in VASP, 4 runs (96 to 101 atoms): 906 to 1,727 s each on 16 vCPUs (AMD EPYC, Intel Xeon).", "r²SCAN+rVV10 force constants in VASP, 4 runs (96 to 101 atoms): 1,015 to 2,172 s each on 16 vCPUs (AMD EPYC, Intel Xeon).", "r²SCAN+rVV10 elastic constants in VASP, 5 runs (96 to 101 atoms): 1,501 to 2,741 s each on 16 vCPUs (AMD EPYC, Intel Xeon).", "HSE06 levels in VASP, 4 runs (96 to 101 atoms): 184 to 368 s each on 16 vCPUs (AMD EPYC, Intel Xeon).", "r²SCAN optical spectrum in VASP, 4 runs (96 to 101 atoms): 1,114 to 1,791 s each on 16 vCPUs (AMD EPYC, Intel Xeon).", "r²SCAN+rVV10 elastic constants in VASP, with no result: 1,768 s on 16 vCPUs (Intel Xeon)."]}